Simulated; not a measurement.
{"material": "amorphous Hf₅₈La₂₁Si₂₁ oxide", "nominal_atomic_percent": {"Hf": 20.03, "La": 7.25, "O": 65.46, "Si": 7.25}, "how_its_cells_were_made": "The learned potential PET-MAD-S 1.6 cooled 6 melts of about 100 atoms (starting temperature 4000 to 4400 K) at 88 to 98 K/ps, with its pressure corrected to DFT's, to 45% of their starting temperature, and then to 300 K in a few ps. VASP, in r²SCAN+rVV10 without spin, then relaxed each glass's atoms and volume at 0 K. Springs kept the hot anions from pairing. So fast a quench leaves more disorder than a real glass has, and the composition may really crystallise or unmix.", "cell": "Number 2 of 6. One cell's values scatter about the glass's.", "atoms_in_the_cell": {"Hf": 20, "La": 6, "O": 65, "Si": 8}, "structure": {"method": "A learned potential's quench, last relaxed in r²SCAN+rVV10 by our DFT code.", "cubic_cell_side_angstrom": 10.76, "positions_angstrom": {"Hf": [[8.92, 10.41, 4.9], [1.05, 6.13, 6.99], [7.2, 8.28, 10.51], [0.9, 4.7, 2.3], [4.46, 7.45, 8.55], [9.74, 7.87, 2.69], [4.82, 10.3, 10.34], [5.55, 2.16, 8.38], [2.0, 10.07, 2.24], [6.6, 2.88, 1.08], [8.5, 3.22, 7.34], [5.82, 9.55, 6.86], [4.05, 4.42, 3.24], [2.08, 5.39, 9.76], [6.98, 2.44, 4.53], [0.97, 9.05, 5.84], [3.71, 7.07, 1.16], [6.98, 6.08, 3.17], [9.68, 1.51, 1.72], [5.58, 5.01, 6.17]], "La": [[9.08, 5.3, 10.73], [8.44, 7.23, 7.27], [2.91, 2.17, 0.6], [0.22, 8.95, 9.96], [1.23, 1.83, 4.47], [3.9, 7.68, 4.48]], "O": [[1.78, 7.27, 5.47], [10.08, 8.61, 4.63], [10.62, 6.29, 1.66], [7.66, 9.28, 6.08], [6.61, 8.16, 8.44], [6.19, 0.07, 3.49], [1.88, 4.28, 0.61], [0.35, 8.97, 1.72], [8.58, 3.76, 5.22], [10.55, 0.04, 6.28], [3.66, 1.03, 8.9], [1.73, 4.25, 6.52], [5.07, 6.08, 2.39], [4.28, 5.65, 10.24], [6.86, 6.25, 10.34], [6.93, 6.25, 5.45], [4.79, 7.72, 6.6], [8.48, 4.83, 8.39], [7.38, 4.65, 1.63], [9.05, 7.79, 9.82], [10.29, 2.33, 7.53], [3.52, 0.61, 3.01], [0.35, 5.7, 8.95], [2.32, 3.45, 9.01], [7.68, 2.12, 2.67], [9.33, 10.76, 8.59], [1.02, 1.08, 1.77], [4.42, 9.46, 8.54], [8.37, 9.62, 3.02], [6.15, 3.73, 9.88], [2.8, 6.39, 8.05], [1.06, 0.43, 8.67], [6.31, 9.58, 1.24], [4.74, 3.23, 1.75], [3.02, 10.43, 0.41], [9.02, 6.05, 3.75], [9.45, 10.75, 0.23], [9.96, 1.02, 3.69], [7.66, 1.84, 8.61], [2.36, 3.29, 3.09], [8.06, 7.38, 1.64], [4.99, 1.96, 4.64], [5.68, 0.68, 7.2], [1.63, 10.08, 4.22], [10.24, 3.41, 1.45], [5.65, 5.69, 8.13], [2.42, 9.9, 7.0], [6.1, 4.3, 4.06], [0.13, 4.2, 4.13], [4.25, 3.48, 7.35], [10.01, 5.68, 6.15], [2.17, 7.27, 10.64], [6.55, 3.28, 6.7], [8.23, 1.99, 0.15], [7.07, 10.31, 9.78], [4.56, 10.0, 5.18], [4.97, 8.13, 10.58], [5.38, 1.47, 10.59], [6.27, 8.09, 3.52], [0.11, 8.04, 7.47], [3.97, 5.31, 5.07], [3.4, 8.58, 2.35], [8.04, 1.25, 5.68], [2.65, 5.87, 2.59], [2.33, 1.76, 6.82]], "Si": [[6.75, 9.45, 2.78], [10.46, 0.76, 7.75], [2.53, 0.48, 7.86], [8.3, 0.66, 9.81], [2.64, 3.3, 7.43], [4.7, 0.46, 4.11], [9.61, 4.92, 4.78], [5.79, 5.26, 9.69]]}}, "density": {"method": "The volume that VASP's r²SCAN+rVV10 gave after the learned potential's quench.", "known_error": "It was 4% from the measured density (root mean square) in 45 oxide glasses and dense films.", "g_per_cm3": 7.56}, "thermal_conductivity": {"method": "Calculated by the harmonic theory of Allen and Feldman, in r²SCAN+rVV10 without spin, by our plane-wave PAW DFT code. That relaxed the cell's atoms again at its volume, to 0.003 eV/Å, and found its force constants by perturbation theory, at 500 eV and Γ. They were interpolated to 4×4×4 wavevectors, with the long-ranged forces of the Born charges. A mode's diffusivity sums its couplings to the others by the heat flux, and we gave that sum's delta function a Gaussian's standard deviation of 1.2 meV, which is four spacings of the lower half of the modes. The modes have Bose–Einstein statistics, and the structure is frozen at every temperature. Anharmonicity, the long free paths of sound waves, any electrons' heat and a film's interfaces are left out.", "known_error": "It usually reads low, and it failed its check on films. For about 55 bulk oxide glasses at room temperature, it gave a median 0.8 of the measured value, and 0.65 to 1.1 for eight in ten. About a quarter of those were measured as diffusivities, which we multiplied by our own heat capacities. For 19 oxide and nitride films the median was 0.8 too, but that range was 0.5 to 1.6, and it predicted the changes between one laboratory's films no better than assuming none. In–Zn and In–Ga–Zn oxides read 0.45 to 0.75, and no oxide of Hf or Zr could be checked. Other temperatures are nearly unchecked, and the cold values can be much lower still, as Si₃N₄'s was at 100 K.", "at_300_k_w_per_m_k": 0.761, "along_x_y_and_z_at_300_k_w_per_m_k": [0.786, 0.764, 0.735], "by_temperature_w_per_m_k": {"100 K": 0.384, "150 K": 0.527, "200 K": 0.632, "250 K": 0.708, "300 K": 0.761, "400 K": 0.829, "500 K": 0.867, "600 K": 0.891}}, "dielectric_response": {"method": "Perturbation theory in r²SCAN+rVV10 by our DFT code, on a shifted 2×2×2 mesh, with the ions' part from the harmonic modes at Γ. One soft mode can dominate that part in a cell.", "known_error": "These weren't themselves checked against measurements. In 356 oxide cells both constants were a median 2% above those of a method in VASP, whose static constant erred by about 25% against measured oxides. That one was 1.6 to 1.8 times too high for five of nine films with much La or Zr, and only 0.4 to 0.6 of the four highest measured constants, those of Nb₂O₅, SrTa₂O₆, LaLuO₃ and a bismuth borate.", "electronic_dielectric_constant": 3.98, "static_dielectric_constant": 20.0, "mean_born_charges_e": {"Hf": 4.95, "La": 4.28, "O": -2.36, "Si": 3.57}}, "run_times": ["r²SCAN+rVV10 relaxation, perturbation theory with a field and Allen–Feldman sums in our DFT code (99 atoms): 731 s on 16 vCPUs (AMD EPYC)."]}